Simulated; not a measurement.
{"formula": "CuPS4", "space_group": "C2/c", "property": "phonon spectrum", "method": {"name": "harmonic phonons by finite displacements in r²SCAN+rVV10", "program": "Our DFT code for the forces and phonopy 4.13 for the dynamical matrices, with our own scripts for the force constants, their interpolation and the sums", "known_error": "In our tests of r²SCAN, 11 of 136 crystals with a measured structure had an imaginary mode, and in 7 crystals whose lowest mode was at 20i to 73i cm⁻¹, VASP's lay within 9 cm⁻¹ of it. Those tests had phonopy's usual interpolation, and not this one, which hasn't been tested against measurement. It's least sure for the softest sound waves, which it can make too stiff or too soft, above all in layers, chains or molecules."}, "notes": ["The force constants are from frozen waves at 6 distinct wavevectors, on a superlattice that is at least 11 Å across.", "The LO–TO splitting is from Born charges and ε∞ found by perturbation theory in our DFT code with r²SCAN.", "The optical frequencies at Γ are without the shift of the longitudinal modes.", "The zone's boundary is listed only where a wave doubles the cell.", "A negative frequency is an imaginary one.", "Wavevectors q are in the reciprocal axes of the conventional cell.", "The remaining notes are on the crystal's structure and ground state.", "r²SCAN+rVV10 puts Cu's and Ag's filled d levels too high, so such a compound's gap is typically 0.6 to 1.1 eV too narrow, and can close."], "caution": "Some of these results are doubtful; see the notes after them.", "structure": {"cell": {"a": 12.118, "b": 8.934, "c": 5.573, "beta": 106.93}, "sites": [["Cu", "4c", 0.25, 0.25, 0], ["P", "4e", 0, 0.7483, 0.25], ["S", "8f", 0.0986, 0.3687, 0.0508], ["S", "8f", 0.1305, 0.1342, 0.6752]], "relaxed_in": "r²SCAN+rVV10", "starting_structure": "a calculated one from the Alexandria database"}, "values": {"has_imaginary_modes": null, "highest_frequency_cm-1": 631, "optical_frequencies_at_gamma_cm-1": [60, 73, 73, 75, 80, 80, 123, 127, 142, 143, 169, 187, 190, 203, 225, 234, 247, 283, 284, 326, 328, 359, 370, 378, 378, 424, 430, 548, 550, 554, 561, 599, 611], "highest_longitudinal_frequency_at_gamma_cm-1": 631, "frequencies_at_zone_boundary_cm-1": {"q = (1, 0, 0)": [-8, 31, 32, 57, 57, 57, 72, 76, 92, 125, 130, 146, 147, 175, 191, 203, 206, 227, 229, 249, 282, 284, 322, 332, 363, 373, 381, 385, 423, 433, 547, 548, 552, 562, 595, 629], "q = (1/2, 1/2, 1/2)": [18, 27, 49, 54, 63, 70, 77, 78, 82, 117, 123, 145, 147, 170, 187, 197, 205, 226, 231, 249, 281, 285, 322, 332, 361, 371, 378, 383, 422, 431, 549, 555, 560, 562, 594, 613], "q = (1/2, 1/2, 0)": [33, 36, 40, 45, 73, 76, 87, 95, 99, 112, 125, 128, 132, 134, 203, 203, 221, 223, 242, 245, 284, 284, 322, 326, 369, 369, 378, 383, 427, 428, 548, 549, 557, 558, 610, 616], "q = (0, 0, 1/2)": [39, 39, 54, 54, 68, 68, 91, 91, 101, 101, 120, 120, 132, 132, 201, 201, 223, 223, 240, 240, 284, 284, 326, 326, 368, 368, 378, 378, 427, 427, 551, 551, 562, 562, 607, 607], "q = (1, 0, 1/2)": [44, 44, 48, 48, 69, 69, 96, 96, 112, 112, 122, 122, 133, 133, 203, 203, 222, 222, 242, 242, 284, 284, 322, 322, 368, 368, 382, 382, 427, 427, 552, 552, 560, 560, 604, 604]}, "dispersion_cm-1": {"(ζ, 0, 0)": {"ζ = 0": [0, 0, 0, 60, 73, 73, 75, 80, 81, 123, 127, 142, 143, 169, 187, 190, 203, 225, 234, 270, 283, 284, 326, 328, 370, 372, 378, 380, 424, 430, 548, 550, 554, 561, 611, 629], "ζ = 1/2*": [14, 18, 56, 59, 69, 74, 89, 91, 103, 108, 127, 128, 132, 133, 200, 204, 221, 225, 238, 250, 283, 285, 323, 328, 367, 373, 380, 383, 427, 429, 548, 549, 553, 562, 604, 629], "ζ = 1": [-8, 31, 32, 57, 57, 57, 72, 76, 92, 125, 130, 146, 147, 175, 191, 203, 206, 227, 229, 249, 282, 284, 322, 332, 363, 373, 381, 385, 423, 433, 547, 548, 552, 562, 595, 629]}, "(0, ζ, 0)": {"ζ = 0": [0, 0, 0, 60, 73, 73, 75, 80, 80, 123, 127, 142, 143, 169, 187, 190, 203, 225, 236, 247, 283, 284, 326, 328, 359, 370, 378, 378, 424, 430, 548, 553, 554, 561, 599, 611], "ζ = 1/2*": [10, 32, 38, 49, 54, 66, 75, 78, 88, 124, 130, 144, 145, 172, 189, 197, 204, 225, 233, 246, 282, 284, 324, 330, 361, 371, 379, 382, 424, 432, 547, 551, 556, 558, 597, 620], "ζ = 1": [-8, 31, 32, 57, 57, 57, 72, 76, 92, 125, 130, 146, 147, 175, 191, 203, 206, 227, 229, 249, 282, 284, 322, 332, 363, 373, 381, 385, 423, 433, 547, 548, 552, 562, 595, 629]}, "(0, 0, ζ)": {"ζ = 0": [0, 0, 0, 60, 73, 73, 75, 80, 81, 123, 127, 143, 143, 169, 187, 190, 203, 225, 234, 258, 283, 284, 326, 328, 365, 370, 378, 378, 424, 430, 548, 550, 554, 561, 611, 612], "ζ = 1/4*": [24, 34, 52, 59, 62, 63, 78, 85, 89, 121, 126, 136, 137, 144, 194, 196, 220, 224, 230, 253, 284, 284, 326, 327, 366, 370, 378, 378, 424, 429, 549, 551, 558, 562, 609, 610], "ζ = 1/2": [39, 39, 54, 54, 68, 68, 91, 91, 101, 101, 120, 120, 132, 132, 201, 201, 223, 223, 240, 240, 284, 284, 326, 326, 368, 368, 378, 378, 427, 427, 551, 551, 562, 562, 607, 607]}}, "density_of_states": {"bin_width_cm-1": 40, "percent_of_modes": [5, 14, 7, 12, 4, 10, 3, 6, 6, 11, 6, 0, 0, 8, 4, 4], "percent_imaginary": "<0.1"}, "mean_frequency_cm-1": null, "zero_point_energy_meV_per_atom": null, "vibrational_entropy_J_per_K_mol_atoms": null, "isochoric_heat_capacity_J_per_K_mol_atoms": null}, "ground_state": {"method": "r²SCAN+rVV10", "program": "our DFT code", "energy_above_hull_meV_per_atom": 51, "magnetic_order": "none"}, "notes_on_the_results": {"notes": ["For the interpolation, each force constant, apart from the dipoles' part, which is summed by Ewald's method, is shared among its pair's periodic images, with weights that fall as the seventh power of their distance, and the shares are then adjusted to meet Born and Huang's conditions of rotational invariance and zero stress. That leaves the modes at the superlattice's own wavevectors as they were calculated.", "It isn't settled whether any mode is imaginary. The lowest calculated mode is 8i cm⁻¹ at the zone-boundary point q = (1, 0, 0). That mode's stiffness is within the calculation's noise of zero. It has 58% of its kinetic energy on S, 29% on Cu and 13% on P, and moves the atoms mostly along a.", "The sums over the modes don't count as values, since they need every mode to be real, which is in doubt. With every imaginary mode taken as a real one of the same size, the sums over the zone give a mean frequency of 265 cm⁻¹, a zero-point energy of 49.3 meV per atom, and at 298 K an entropy of 28.7 and a heat capacity of 21.0 J/(K·mol of atoms). The lowest gap in the spectrum runs from 175 to 187 cm⁻¹.", "The dispersion's lines are in the reciprocal axes of the conventional cell, and run from Γ up to the wave that doubles the primitive cell. A point with * is interpolated, which is least sure for the lowest branches, and can make a real mode imaginary, or an imaginary one real. At ζ = 0 the longitudinal modes have their shift for that direction.", "The remaining notes are on the crystal's structure and ground state.", "The crystal's relaxation began in space group P-1 with 12 atoms in the primitive cell, and ended within 0.03 Å of the higher symmetry of space group C2/c.", "Learned potentials relaxed some other structures of this formula and put them higher, and DFT didn't calculate them, so one may still be lower."]}, "run_times": {"this_property": ["Our DFT code, r²SCAN+rVV10 single point, 91 runs: from 12 s (12 atoms, 240 k-points) to 49 s (24 atoms, 120 k-points) on 16 vCPUs, summing to 46 min.", "Our DFT code, r²SCAN DFPT permittivity and Born charges with their ground state (12 atoms, 80 k-points, further k-points of its own for the field's response): 27 s on 16 vCPUs (AMD EPYC).", "phonopy, phonon spectrum and thermal properties from given force constants (12 atoms): 3 s on 4 vCPUs (AMD EPYC).", "phonopy, phonon spectrum and thermal properties from given force constants (12 atoms): 18 s on 1 vCPU (Intel Xeon).", "phonopy, phonon density of states from given force constants (12 atoms): 5 s on 1 vCPU (Intel Xeon).", "phonopy, phonon dispersion from given force constants (12 atoms): 1 s on 1 vCPU (Intel Xeon).", "Together these used 12 vCPU-hours."]}}